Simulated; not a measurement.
{"formula": "TaVMn2", "space_group": "P4/mmm", "property": "Bader charges", "method": {"name": "r²SCAN, with Bader's analysis of the density", "program": "our DFT code", "known_error": "In our tests on over 100 crystals, our DFT code's and VASP's mean charges of an element differed by 0.01 e in the median, and by about 0.3 e at most, in perchlorates, where our DFT code's match a calculation with all the electrons."}, "notes": ["A Bader charge is not an oxidation state: in a salt it's usually smaller, and in an alloy it also counts how the atoms share the space.", "Our own script averages the atoms' charges, and gives any maximum of the density on a bond between two like atoms of a non-metal or metalloid to those atoms.", "Electrons between the atoms, as in an electride, count as an atom's unless the density has a maximum there.", "The values leave out spin–orbit coupling."], "structure": {"cell": {"a": 2.958, "c": 5.909}, "sites": [["Ta", "1a", 0, 0, 0], ["V", "1b", 0, 0, 0.5], ["Mn", "2h", 0.5, 0.5, 0.2628]], "relaxed_in": "r²SCAN", "starting_structure": "a calculated one from the Alexandria database"}, "values": {"mean_charges_e": {"Ta": 0.69, "V": 0.83, "Mn": -0.76}, "mean_basin_volumes_Å3": {"Ta": 14.1, "V": 10.2, "Mn": 13.7}}, "ground_state": {"method": "r²SCAN", "program": "our DFT code", "energy_above_hull_meV_per_atom": 88, "magnetic_order": "none"}, "run_times": {"this_property": ["Our DFT code, r²SCAN single point with Bader charges (4 atoms, 3,872 k-points): 18 s on 4 vCPUs (AMD EPYC)."]}}